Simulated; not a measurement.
{"formula": "Be4TeO7", "space_group": "F-43m", "property": "surface energy and band edges", "of": {"face": "(3 3 1)", "terminations": ["Be, with 2 O (out of 3 O) at 0.18 Å, 2 Be (out of 3 Be) at 0.86 Å, half a plane of O at 1.07 Å and Te at 1.50 Å beneath it as cut", "half a plane of O, with Be (out of 3 Be) at 0.26 Å, O (out of 3 O) at 0.88 Å and Te at 1.32 Å beneath it as cut"]}, "method": {"name": "r²SCAN on a slab", "program": "dft"}, "notes": ["The cut isn't flat, but goes round some atoms.", "The cut breaks 14.4 Be–O (1.64 Å) bonds per nm², for the two new faces together.", "The slab's two sides differ, so its energy and stress are their means, and any pair of numbers is in the order of the terminations.", "The slab is bare and stoichiometric. A learned potential (PET-OMat) chose its cut.", "The values leave out spin–orbit coupling.", "The remaining notes are on the crystal's structure and ground state.", "The gap in r²SCAN is typically 20 to 30% too narrow, by our tests."], "caution": "Some of these results are doubtful; see the notes after them.", "values": {"mean_surface_energy_J_per_m2": null, "ionisation_energy_eV": null, "electron_affinity_eV": null}, "structure": {"cell": {"a": 7.581}, "sites": [["Be", "16e", 0.373, 0.373, 0.373], ["Te", "4a", 0, 0, 0], ["O", "4c", 0.25, 0.25, 0.25], ["O", "24f", 0.2533, 0, 0]], "relaxed_in": "r²SCAN", "starting_structure": "a measured one from the Crystallography Open Database", "slab": {"atoms": 108, "thickness_A": 15.7, "surface_cell": {"a": 5.36, "b": 11.99, "gamma": 77.1}}}, "ground_state": {"method": "r²SCAN", "program": "dft", "energy_above_hull_meV_per_atom": 0, "magnetic_order": "none"}, "notes_on_the_results": {"notes": ["As cut, the slab has an electric field inside, from a polar cut or from charge that passes between its sides, and it wasn't relaxed. Another termination of this face needn't have one. Such a field tilts a slab's levels, and makes its energy depend on its thickness. So its figures are unreliable, and none is given as a value."], "on_the_method": {"known_error": "None applies, since it gives no value."}}, "run_times": {"this_property": ["The learned potential PET-OMat, first guess at the structure, which DFT may not use (12 atoms): 7 s on 4 vCPUs (Intel Xeon).", "The learned potential PET-OMat, screening and relaxations of candidate slabs, 2 runs (at most 128 atoms): 2.4 min (1 face) and 6.4 min (7 faces) on 16 vCPUs (AMD EPYC).", "r²SCAN relaxation in a fixed cell, 2 runs (9 k-points, cell with vacuum): 14 s (48 atoms, 6 steps) and 22 s (72 atoms, 5 steps) on 16 vCPUs (AMD EPYC).", "r²SCAN single point, 4 runs: from 9 s (12 atoms, 108 k-points) to 43 s (48 atoms, 12 k-points, cell with vacuum) on 4 vCPUs (AMD EPYC), summing to 94 s.", "r²SCAN single point, 4 runs: from 18 s (72 atoms, 12 k-points, cell with vacuum) to 3.5 min (108 atoms, 55 k-points, cell with vacuum) on 16 vCPUs (AMD EPYC), summing to 5.1 min.", "r²SCAN single point with band energies (72 atoms, 12 k-points, bands at 22 k-points, cell with vacuum): 44 s on 16 vCPUs (AMD EPYC).", "r²SCAN single point with band energies, 2 runs (12 atoms, bands at 1 k-point): 5 s (4×4×4 k-mesh) and 6 s (5×5×5 k-mesh) on 4 vCPUs (AMD EPYC).", "HSE06 single point (12 atoms, 5×5×5 k-mesh): 9 s on 16 vCPUs (AMD EPYC).", "HSE06 single point (48 atoms, 6 k-points, cell with vacuum): 36 s on 16 vCPUs (AMD EPYC).", "Together these used 4.4 vCPU-hours.", "These runs were for 2 cuts of its faces together."]}}